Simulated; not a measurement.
{"formula": "La2Pt3Sb", "space_group": "Fmmm", "property": "plasma frequency and Fermi velocity", "method": {"name": "r²SCAN", "program": "The DFT code and BoltzTraP2 26.3.1", "known_error": "In our tests on 28 metals, its plasma frequencies missed the measured ones by 13% in the median and were mostly too high, most of all in the magnets Fe and FeSn, at 1.7 and 2.6 times the measured."}, "notes": ["BoltzTraP2 interpolated the bands from 320 irreducible k-points. The sums over the Fermi surface are at 300 K, without spin–orbit coupling. The plasma frequency is Drude's, unscreened. All electrons are taken to have one mean free path λ, which isn't calculated. Correlations that make electrons heavier are left out."], "structure": {"cell": {"a": 8.176, "b": 9.137, "c": 15.641}, "sites": [["La", "8f", 0.25, 0.25, 0.25], ["La", "8g", 0.2341, 0, 0], ["Pt", "8i", 0, 0, 0.1663], ["Pt", "16m", 0, 0.2484, 0.0833], ["Sb", "8i", 0, 0, 0.3352]], "relaxed_in": "r²SCAN", "starting_structure": "a calculated one from the Alexandria database"}, "values": {"plasma_frequency_eV": 1.64, "rms_fermi_velocity_1e5_m_per_s": 3.63, "resistivity_times_mean_free_path_1e-16_ohm_m2": 69.9, "lowest_plasma_frequency_eV": 1.51, "highest_plasma_frequency_eV": 1.81, "resistivity_times_mean_free_path_along_best_axis_1e-16_ohm_m2": 55.7, "resistivity_times_mean_free_path_along_worst_axis_1e-16_ohm_m2": 85.5}, "ground_state": {"method": "r²SCAN", "program": "dft", "energy_above_hull_meV_per_atom": 83, "magnetic_order": "none"}, "notes_on_the_results": {"notes": ["The plasma frequency is 1.81 eV along c, 1.58 along a and 1.51 along b, with a root mean square of 1.64. On their own k-mesh, these sums have 0.19 states per eV and atom at the Fermi level.", "The resistivity times λ is 55.7 × 10⁻¹⁶ Ω m² along c, 75.3 along b and 85.5 along a, with a harmonic mean of 69.9."]}, "run_times": {"this_property": ["r²SCAN single point with band energies, 5 runs (12 atoms, 189 k-points): from 20 s (bands at 54 k-points) to 64 s (bands at 320 k-points) on 16 vCPUs (Intel Xeon), summing to 3.6 min.", "BoltzTraP2, band interpolation and Boltzmann transport, 3 runs (12 atoms): from 2 s (6 bands, 320 irreducible k-points) to 3 s (6 bands, 129 irreducible k-points) on 4 vCPUs (AMD EPYC), summing to 8 s.", "Together these used 58 vCPU-minutes."]}}